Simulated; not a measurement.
{"property": "core-level binding energies and their shifts (XPS)", "surface": "bare Rh(111)", "species": "CF2 (difluorocarbene), adsorbed whole. Its C is bonded to 2 Rh of the surface.", "structure_from": "r²SCAN+rVV10 in our DFT code relaxed it, after a search with a learned potential. It's the lowest structure found in which the adsorbate stays whole, and its reactions, which may lead lower, weren't searched for. In that functional it lies at -3.01 eV from the clean slab and the free adsorbate.", "series": ["Core levels after adsorption of CFx on bare Rh(111), changing the number of F", "Core levels after adsorption of CF2 on the close-packed faces of bare metals, changing the metal"], "slab": "The slab was cut from the bulk crystal, with 4 atomic layers. The lowest 2 are held at the bulk's places. Here its cell has 64 Rh, C and 2 F in all, on 0.99 nm², which makes 1.01 of the added species per nm².", "definition": "A binding energy is the energy that takes one electron out of that atom's core shell, with the other electrons relaxed and the nuclei held, as in the main line of an X-ray photoelectron spectrum (XPS). It counts from the Fermi level. For a shift from a gas, the clean face's work function is added. A shift is this line less the other, so that a positive one is a higher binding energy. Its initial-state part is the change in the depth of the shell's Kohn–Sham level without a hole, and its final-state part is the rest, which is negative where the hole is better screened. Satellites, multiplets and vibrations are left out.", "method": "Plane-wave PAW DFT in VASP 6.6.1, in r²SCAN, RPBE and PBEsol, all on that one structure, with a cutoff of 450 eV, real-space projectors, Gaussian smearing of 0.15 eV, a Γ-centred 3×3 mesh, and the Coulomb kernel cut off across the vacuum. The PAW files are Rh, C and F. Each energy is the difference of two self-consistent total energies, with and without the hole (ΔSCF). The hole is spherical and has no spin, and the rest of the core is frozen. The runs have no spin. The electron goes to the Fermi level. Our own classical correction, for a charge and its mirror image with the calculated dipole, takes out the repulsion of the hole's periodic images. Charges are Bader's, from critic2, and count the hole's own. They're only a rough guide to a shift, since a hole makes its atom's basin swell, and the border between two atoms of one element moves easily. So a species' gain of Bader electrons overstates what the hole draws from the slab, most of all where its atom is bonded to the surface. A bond here is a distance within about 0.4 Å of the sum of two covalent radii.", "scale": "The calculation gives only differences, so each functional is made to match one measured line of each element, which no shift depends on: C 1s at 290.84 eV in CH4 gas (as given by Wang and Chong, 2025); F 1s at 694.31 eV in HF gas (as given by Beach, 1985); Rh 3d5/2 at 307.2 eV from the Fermi level in rhodium (as given by the X-Ray Data Booklet).", "known_errors": "Our lab check was on faces of metals, clean and with atoms or small molecules. r²SCAN missed 19 measured shifts of the substrate's own top atoms by 0.07 eV on average, or 20% of their mean size (RPBE by 0.06 eV and PBEsol by 0.06 eV), and by 0.1 at most, and had the right sign in 15 of the 15 of 0.2 eV or more. It missed 34 binding energies by 0.20 eV on average, or 0.05% (RPBE by 0.26 eV and PBEsol by 0.27 eV), and by 0.7 at most. In a change of those from one species or surface to another it missed by 0.29 eV, or 23% of the changes' mean size. That met our own marks. It had no case like this one, with such a species on this sort of substrate, so these values' errors may be larger. On the molecules by which we chose the PAW files, r²SCAN's shifts differed on average from those of all-electron PySCF, whose whole core relaxes, by 0.05 eV for C (1%; 10 molecules; 0.03 eV in the final-state part alone) and 0.03 eV for F (3%; 8 molecules; 0.01 eV in the final-state part alone). No all-electron calculation has tested the frozen core of Rh. In tests on Al, Cu or Ru, a line moved by 0.02 eV on average and 0.07 at most with the holes twice as far apart, at the same coverage (6 holes, in PBEsol); by 0.01 eV on average and 0.02 at most with a finer k-mesh (6 holes, in PBEsol); by 0.04 eV on average and 0.14 at most with a cutoff of 600 eV and exact projectors (6 holes, in r²SCAN). At the top of a tall species the holes' distance moved one by 0.11 eV. No thicker slab of a metal was tested. No shift of a surface species from a free molecule was checked against measurements, and such a one also has the error of the face's vacuum level. The lines are for this coverage, and include the field of the species in the other cells. In three PBEsol tests outside metals, a quarter of the coverage moved a line by 0.14 to 0.37 eV, or 14 to 27% of the species' change to the vacuum level. A line also depends on its structure: bonds 0.02 Å shorter moved one molecule's Hf 4f by 0.22 eV.", "substrate": {"about": "Its own lines are of a hole in a supercell of 64 atoms of the bulk crystal, at the slab's calculated lattice. The scales' crystals have lattices of their own, so even a pure metal's line can differ a little from the one that sets its scale.", "binding_energy_eV": {"Rh 3d5/2": {"r²SCAN": 307.22, "RPBE": 307.22, "PBEsol": 307.22}}, "clean_face's_work_function_eV": {"r²SCAN": 5.14, "RPBE": 4.97, "PBEsol": 5.29}, "work_function_with_the_species_in_r²SCAN_eV": 5.39}, "lines": [{"line": "C 1s", "atom": "C1", "which_is": "C in CF2, bonded to 2 F, and to 2 Rh of the surface", "atoms_like_it_with_itself": 1, "bond_lengths_ang": {"F": [1.36, 1.36], "surface Rh": [2.01, 2.01]}, "height_over_the_clean_face's_outermost_heavy_atom_ang": 1.6, "binding_energy_eV": {"r²SCAN": 286.93, "RPBE": 286.93, "PBEsol": 287.11}, "shifts": [{"from": "free CF2's C bonded to 2 F", "eV": {"r²SCAN": -6.14, "RPBE": -5.98, "PBEsol": -5.72}, "initial-state_part_in_r²SCAN_eV": -0.3, "final-state_part_in_r²SCAN_eV": -5.84}], "in_r²SCAN": {"bader_charge_without_and_with_the_hole_e": [1.02, 0.33], "species'_gain_of_bader_electrons_with_the_hole": 1.1, "correction_for_the_hole's_images_already_included_eV": 0.0}}, {"line": "F 1s", "atom": "F2", "which_is": "F in CF2, bonded to C", "atoms_like_it_with_itself": 2, "bond_lengths_ang": {"C": [1.36]}, "height_over_the_clean_face's_outermost_heavy_atom_ang": 2.5, "binding_energy_eV": {"r²SCAN": 685.5, "RPBE": 685.5, "PBEsol": 685.52}, "shifts": [{"from": "free CF2's F bonded to C", "eV": {"r²SCAN": -4.86, "RPBE": -4.88, "PBEsol": -4.72}, "initial-state_part_in_r²SCAN_eV": -1.12, "final-state_part_in_r²SCAN_eV": -3.74}], "in_r²SCAN": {"bader_charge_without_and_with_the_hole_e": [-0.67, 0.0], "species'_gain_of_bader_electrons_with_the_hole": 0.66, "correction_for_the_hole's_images_already_included_eV": -0.03}}, {"line": "Rh 3d5/2", "atom": "Rh3", "which_is": "surface Rh bonded to 9 Rh, and to C of the species", "atoms_like_it_with_itself": 2, "bond_lengths_ang": {"Rh": "2.67 to 2.76", "species C": [2.01]}, "height_over_the_clean_face's_outermost_heavy_atom_ang": 0.1, "binding_energy_eV": {"r²SCAN": 307.08, "RPBE": 307.05, "PBEsol": 307.03}, "shifts": [{"from": "the substrate's own line", "eV": {"r²SCAN": -0.14, "RPBE": -0.17, "PBEsol": -0.19}, "initial-state_part_in_r²SCAN_eV": -0.38, "final-state_part_in_r²SCAN_eV": 0.24}], "in_r²SCAN": {"bader_charge_without_and_with_the_hole_e": [0.04, -0.08], "correction_for_the_hole's_images_already_included_eV": 0.0}}], "agreement_of_the_functionals": {"shifts_whose_sign_they_agree_on": 3, "shifts_whose_sign_they_disagree_on": 0, "their_mean_span": "0.21 eV, or 6% of the shifts' mean size"}, "clean_face's_top_atoms'_binding_energies_in_r²SCAN_eV": ["Rh bonded to 9 Rh, 0.0 Å deep: 306.79", "Rh bonded to 12 Rh, 2.2 Å deep: 307.41"], "structure": {"about": "In Å, with z along the outward normal. The atoms with lines are numbered, and the rest of the species and the slab's nearest atoms follow.", "cell_ang": [[10.714, 0.0, 0.0], [-5.357, 9.279, 0.0], [0.0, 0.0, 19.0]], "atoms": ["C1 0.00 0.00 0.00", "F2 0.00 -1.07 0.83", "Rh3 -1.34 0.01 -1.51", "F 0.00 1.07 0.84", "Rh 1.33 0.01 -1.51", "Rh -4.00 0.01 -1.64", "Rh -2.69 -2.31 -1.64", "Rh -2.69 2.34 -1.65", "Rh -0.01 2.39 -1.65", "Rh 0.00 -2.36 -1.66", "Rh 0.00 0.78 -3.78", "Rh -1.33 -1.52 -3.79", "Rh -2.67 0.79 -3.80"]}, "run_times": ["the ground state of a slab in VASP, in PBEsol and then RPBE and then r²SCAN (67 atoms): 1,721 s on 16 vCPUs (AMD EPYC).", "a core hole of a slab in VASP, in PBEsol and then RPBE and then r²SCAN, 3 runs (67 atoms): 2,051 to 2,391 s each on 16 vCPUs (AMD EPYC, Intel Xeon)."]}